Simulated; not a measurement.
{"formula": "La2Ir7", "space_group": "P6_3/mmc", "property": "relaxed structure and formation energy", "method": {"name": "r²SCAN", "program": "dft", "known_error": "On alloys and other crystals with few anions or none in our tests, it missed measured formation enthalpies by 0.05 eV per atom and volumes by 1.5% on average. Its competing phases and elements may have used any of our builds. Put on one zero, their energies agreed within 0.13 meV per atom in nine of ten, but about one magnetic run in fifty ended in another state."}, "notes": ["A learned potential took the relaxation's first steps, and DFT finished it. No distortion of lower symmetry was looked for, except any that an order of spins or orbitals brings, so the crystal may be unstable against one.", "The values with spin–orbit coupling rest on a further run, with no atom moved. All the others leave it out.", "The hull is built from a list of measured and predicted phases of these elements, in the same method. Most of those were relaxed by a learned potential and then loosely by DFT, which in a few left the potential's cell as it was.", "In our tests the cohesive energies of 22 transition metals missed by 0.4 eV per atom on average, and a compound carries its elements' errors in proportion.", "The states at the Fermi level are averaged over about 0.1 eV.", "A label such as La1 counts that element's sites, in the structure's order.", "The formation energy is relative to double hcp La and fcc Ir."], "values": {"formation_energy_eV_per_atom": -0.501, "energy_above_hull_meV_per_atom": 19, "cohesive_energy_eV_per_atom": 6.92, "band_gap_eV": 0.0, "states_at_fermi_level_per_eV_per_atom": 0.85, "unenhanced_sommerfeld_coefficient_mJ_per_K2_per_mol_of_atoms": 2.0, "density_g_per_cm3": 16.38, "volume_Å3_per_atom": 18.28, "magnetic_order": "none", "formation_energy_with_spin_orbit_eV_per_atom": -0.51, "band_gap_with_spin_orbit_eV": 0.0, "states_at_fermi_level_with_spin_orbit_per_eV_per_atom": 0.93, "dimensions_of_bonding": 3, "is_polar": false, "nearest_neighbours_Å": {"Ir–Ir": 2.61, "La–Ir": 3.1}, "neighbours": {"La1": "12 Ir (6 at 3.10, 3 at 3.19 and 3 at 3.44 Å) and 4 La (3 at 3.45 and 1 at 3.84 Å)", "La2": "18 Ir at 3.10 to 3.53 Å and 2 La at 3.84 and 3.98 Å", "Ir1": "6 Ir at 2.77 Å and 6 La at 3.19 Å [icosahedron]", "Ir2 and Ir3": "9 Ir (6 at 2.61 to 2.69 and 3 at 3.10 Å) and 3 La at 3.10 to 3.11 Å", "Ir4": "8 Ir at 2.66 to 2.71 Å and 4 La at 3.34 Å [icosahedron]", "Ir5": "7 Ir at 2.61 to 2.77 Å and 5 La (2 at 3.10, 1 at 3.44 and 2 at 3.53 Å) [icosahedron]"}, "lowest_mixture_of_other_formulas": [{"formula": "LaIr2", "space_group": "Fd-3m", "share_of_atoms": 0.667, "formation_energy_eV_per_atom": -0.781, "structure_is_from": "the Materials Project"}, {"formula": "Ir", "share_of_atoms": 0.333}], "energy_above_that_mixture_meV_per_atom": 19}, "structure": {"cell": {"a": 5.37, "c": 26.354}, "sites": [["La", "4f", "1/3", "2/3", 0.0288], ["La", "4f", "1/3", "2/3", 0.1744], ["Ir", "2a", 0, 0, 0], ["Ir", "4e", 0, 0, 0.1684], ["Ir", "4f", "1/3", "2/3", 0.6665], ["Ir", "6h", 0.8321, 0.6642, 0.25], ["Ir", "12k", 0.165, 0.33, 0.5873]], "relaxed_in": "r²SCAN", "before_relaxation": {"source": "a calculated one from the Materials Project", "space_group": "P6_3/mmc", "cell": {"a": 5.376, "c": 26.388}, "sites": [["La", "4f", "1/3", "2/3", 0.0288], ["La", "4f", "1/3", "2/3", 0.1744], ["Ir", "2a", 0, 0, 0], ["Ir", "4e", 0, 0, 0.1683], ["Ir", "4f", "1/3", "2/3", 0.6664], ["Ir", "6h", 0.8321, 0.6642, 0.25], ["Ir", "12k", 0.1651, 0.3302, 0.5872]]}}, "notes_on_the_results": {"notes": ["Another structure of this formula, one from the Materials Project in space group R-3m, lies 1 meV per atom above the crystal, which counts as a tie, and has nearly the same volume.", "The relaxed crystal is itself among the listed phases, one from the Materials Project, and the Materials Project or the COD lists a sample in its space group.", "No lower state came from starting with parallel or opposed spins."]}, "run_times": {"relaxation_and_ground_state": ["The learned potential PET-MAD, first guess at the structure, which DFT may not use (36 atoms): 18 s on 4 vCPUs (AMD EPYC).", "r²SCAN single point (36 atoms, 25 k-points, spin-polarised): 71 s on 4 vCPUs (Intel Xeon).", "r²SCAN single point, 25 runs: from 16 s (36 atoms, 98 k-points, light settings) to 5.6 min (36 atoms, 98 k-points, spin-polarised, light settings) on 16 vCPUs, summing to 28 min.", "r²SCAN relaxation (36 atoms, 98 k-points, 5 steps): 78 s on 16 vCPUs (Intel Xeon).", "r²SCAN single point with band energies (36 atoms, 128 k-points, bands at 52 k-points): 38 s on 16 vCPUs (AMD EPYC).", "r²SCAN single point with density of states (36 atoms, 72 k-points, 576-point k-mesh for the density of states): 29 s on 16 vCPUs (AMD EPYC).", "r²SCAN+SOC single point with density of states (36 atoms, 72 k-points, 576-point k-mesh for the density of states): 2.7 min on 16 vCPUs (AMD EPYC).", "Together these used 9.0 vCPU-hours."]}}